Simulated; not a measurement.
{"formula": "LiNO3", "space_group": "R-3c", "property": "relaxed structure and ground state", "method": {"name": "BEEF-vdW", "program": "VASP 6.6.1", "in_general": "The crystal is relaxed with density functional theory in VASP, a plane-wave PAW code, using BEEF-vdW, a nonlocal van der Waals functional that was trained on molecules, solids and surfaces, with spin. DFT starts from a learned potential's guess (PET-MAD or PET-OMat) where that lies near the starting structure, and from the starting structure too where the guess goes far. A few collinear magnetic orders are tried wherever a moment survives, and the relaxation keeps the starting symmetry unless such an order lowers it. All this is at 0 K, for perfectly ordered crystals, without zero-point energy, spin–orbit coupling or a Hubbard U. VASP gives the energies, forces and stresses, and our own optimiser moves the atoms and the cell, with the stress corrected for the finite cutoff."}, "values": {"volume_Å3_per_atom": 10.33, "density_g_per_cm3": 2.22, "formation_energy_eV_per_atom": -0.954, "band_gap_eV": 3.12, "least_direct_gap_eV": 3.48, "magnetic_order": "none"}, "structure": {"cell": {"a": 4.779, "c": 15.671}, "sites": [["Li", "6b", 0, 0, 0], ["N", "6a", 0, 0, 0.25], ["O", "18e", 0.264, 0, 0.25]], "relaxed_in": "BEEF-vdW", "starting_structure": "a calculated one from the Materials Project", "before_relaxation": {"space_group": "R-3c", "cell": {"a": 4.655, "c": 14.836}, "sites": [["Li", "6b", 0, 0, 0], ["N", "6a", 0, 0, 0.25], ["O", "18e", 0.2702, 0, 0.25]]}}, "notes_on_the_results": {"notes": ["Relaxed LiNO₃: space group R-3c, 10 atoms in the primitive cell, 10.33 Å³ per atom, 2.22 g/cm³", "Neighbours: Li has 6 O at 2.21 Å [LiO₆ octahedron]. N has 3 O at 1.26 Å. O has 1 N at 1.26 Å and 2 Li at 2.21 Å. The shortest Li–Li distance is 3.80 Å.", "Formation energy: −0.954 eV per atom, from bcc Li (space group Im-3m), N₂ molecules and O₂ molecules.", "Magnetism: no moments survive from a start with parallel spins.", "Band gap (BEEF-vdW): 3.12 eV, indirect, from a point near k = (0.24, 0.38, 1) to Γ. The least direct gap is 3.48 eV, at the zone-boundary point k = (0, 0.5, 1). Here k is in the reciprocal axes of the conventional cell."]}, "run_times": {"this_calculation": ["VASP, BEEF-vdW single point, 2 runs (10 atoms): 28 s (200 k-points) and 35 s (4×4×4 k-mesh, spin-polarised, light settings) on 16 vCPUs (AMD EPYC).", "The learned potential PET-OMat, finite-difference Hessian to precondition DFT's relaxation, 2 runs (10 atoms): 6 to 12 s each on 4 vCPUs (AMD EPYC).", "VASP, BEEF-vdW relaxation, 2 runs (10 atoms, 3 steps): 44 s (4×4×4 k-mesh) and 74 s (200 k-points) on 16 vCPUs (AMD EPYC).", "VASP, BEEF-vdW single point with band energies (10 atoms, 108 k-points, bands at 159 k-points): 65 s on 16 vCPUs (AMD EPYC).", "Together these used 67 vCPU-minutes."]}}